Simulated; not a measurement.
{"formula": "Ta3Cr", "space_group": "Immm", "property": "Bader charges", "method": {"name": "r²SCAN, with Bader's analysis of the density", "program": "our DFT code", "known_error": "In our tests on over 100 crystals, our DFT code's and VASP's mean charges of an element differed by 0.01 e in the median, and by about 0.3 e at most, in perchlorates, where our DFT code's match a calculation with all the electrons."}, "notes": ["Sites are numbered by element in the order of the structure's list, and are given only where an element's atoms differ by 0.05 e or more.", "A Bader charge is not an oxidation state: in a salt it's usually smaller, and in an alloy it also counts how the atoms share the space.", "Our own script averages the atoms' charges, and gives any maximum of the density on a bond between two like atoms of a non-metal or metalloid to those atoms.", "Electrons between the atoms, as in an electride, count as an atom's unless the density has a maximum there.", "The values leave out spin–orbit coupling.", "The remaining notes are on the crystal's structure and ground state.", "r²SCAN puts the magnetic metals Cr, Fe and Co too low in energy beside many of their compounds, so one that has been made can seem unstable, most of all where that element is among its competing phases."], "values": {"mean_charges_e": {"Ta": 0.1, "Cr": -0.3}, "charges_of_unlike_sites_e": {"Ta1": 0.21, "Ta2": 0.04}, "mean_basin_volumes_Å3": {"Ta": 17.3, "Cr": 13.8}}, "structure": {"cell": {"a": 3.172, "b": 4.59, "c": 9.03}, "sites": [["Ta", "2a", 0, 0, 0], ["Ta", "4j", 0.5, 0, 0.2671], ["Cr", "2c", 0.5, 0.5, 0]], "relaxed_in": "r²SCAN", "starting_structure": "a calculated one from the Alexandria database"}, "ground_state": {"method": "r²SCAN", "program": "our DFT code", "energy_above_hull_meV_per_atom": 96, "magnetic_order": "none"}, "run_times": {"this_property": ["Our DFT code, r²SCAN single point with Bader charges (4 atoms, 3,456 k-points): 63 s on 4 vCPUs (Intel Xeon)."]}}